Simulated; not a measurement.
{"formula": "ZrTiFe4", "space_group": "F-43m", "property": "optical response and colour of a metal", "method": {"name": "r²SCAN", "program": "dft", "known_error": "In our tests on 21 metals, its reflectance near 633 nm missed the measured one by 4 percentage points in the median, but by 19 to 28 in copper, TiN and AuAl₂, and in an earlier test by 38 in VN."}, "notes": ["The spectrum is that of independent particles, without local fields or spin–orbit coupling. The free electrons' damping isn't calculated, but taken as 0.1 eV. The transitions between bands are smeared by 0.1 eV, and their lifetimes, which would smooth peaks and dips, are left out.", "A reflectance is a flat surface's at normal incidence, and the colour is that of its mirror reflection in daylight. They and ε are means over polarisations. The film is free-standing and has that mean ε, and the sunlight is AM1.5G. The sphere is far smaller than the wavelength, and a value for a range is a mean over photon energy.", "These are the figures of the magnetic order that is given, and can change much with that order. The plasma energy and colour can be far off if the moments are false.", "The lowest plasmon is taken as the first energy at which ε₁ rises through zero with an ε₂ under 2, or under 5 if that zero is sharp. The strongest peak of energy loss can lie far higher. Over 8 eV ε₁ often grazes zero, so the plasmon can be many eV wide, and another zero could have counted. Its energy hasn't been tested against measurement.", "The remaining notes are on the crystal's structure and ground state.", "r²SCAN can give a metal moments that are too large, or that the real one lacks, and can choose the wrong order."], "caution": "The crystal's structure or ground state is in some doubt; see the notes after the results.", "values": {"unscreened_plasma_energy_of_free_electrons_eV": 3.89, "lowest_plasmon_eV": 9.35, "interband_onset_eV": null, "reflectance_percent": {"450 nm": 53, "550 nm": 64, "633 nm": 61, "650 nm": 62}, "permittivity_at_633_nm": {"ε1": -2.4, "ε2": 29}, "interband_ε2": {"0.5 eV": 25, "0.75 eV": 30, "1 eV": 46, "1.25 eV": 39, "1.5 eV": 35, "2 eV": 28, "3 eV": 17, "5 eV": 10}, "plasmonic_quality_−ε1/ε2_at_633_nm": 0.08, "colour_CIELAB": {"L*": 82, "a*": -3, "b*": 8, "C*": 8}, "sunlight_absorbed_by_an_opaque_piece_percent": 40, "daylight_through_a_10_nm_film_percent": 17, "absorption_of_a_small_sphere_in_water_um2_per_um3": {"400 to 700 nm": 13, "700 to 1350 nm": 3.4}, "mean_interband_ε2_from_800_to_2500_nm": 36}, "structure": {"cell": {"a": 6.97}, "sites": [["Zr", "4a", 0, 0, 0], ["Ti", "4c", 0.25, 0.25, 0.25], ["Fe", "16e", 0.6247, 0.6247, 0.6247]], "relaxed_in": "r²SCAN", "starting_structure": "a calculated one from the Alexandria database"}, "ground_state": {"method": "r²SCAN", "program": "dft", "energy_above_hull_meV_per_atom": 0, "magnetic_order": "ferrimagnetic"}, "notes_on_the_results": {"notes": ["The mean ε₁ first rises through zero at 0.58 eV, but with an ε₂ of 33 that is too damped to count as a plasmon. The lowest zero that is sharp, or has little loss, is the plasmon at 9.35 eV.", "Up to 8 eV, the mean ε₂ of the transitions between bands has a local peak of 46 at 1.0 eV. It is already over 1 at 0.3 eV, the lowest energy that is looked at, so no onset is given. A clear window, in which it stays under 1 just above the plasmon, is looked for only where the plasmon lies under 5 eV.", "The absorption of a small sphere of it in water has no strong, clear peak between 0.5 and 5 eV, but rises to 51 μm² per μm³ by 5 eV. The sphere's plasmon needs ε₁ near −3.5 and a small ε₂.", "The remaining notes are on the crystal's structure and ground state.", "Learned potentials relaxed some other structures of this formula and put them higher, and DFT didn't calculate them, so one may still be lower."]}, "run_times": {"this_property": ["r²SCAN single point with independent-particle optics (6 atoms, 1,024 k-points, 57 empty bands, k·p interpolation between the k-points, spin-polarised): 5.2 min on 4 vCPUs (AMD EPYC)."]}}